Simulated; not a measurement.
{"material": "amorphous SiO₂/largely crystalline HfO₂ with an oxide layer of Rb, at 10.9×10¹⁴ cations/cm²", "family": "thinner and thicker dipole layers between amorphous silica and largely crystalline hafnia", "design": {"dopant": "Rb", "codopant": null, "share": 50, "cations": 12}, "added_cations_1e14_per_cm2": {"Rb": 10.88}, "method": "Learned potentials made this structure. NEP89 quenched the two films, and PET-MAD relaxed them, and then, with every mass set to 25 u, melted the middle of the stack at 5000 K, held it at 3200 K for 4.5 ps, cooled it to 1400 K in 9 ps and then to 100 K, and relaxed it. r²SCAN at 500 eV (PAW, Γ point, dipole correction) then relaxed it for up to 12 steps, towards 0.12 eV/Å. Atoms tagged 0 stayed where the potentials put them, and those tagged 2 moved as one body. The undoped stacks' and crystalline oxides' values were calculated beforehand in the DFT code, with the same PAW files. A threshold shift is the vacuum step of a blank, which is the same stack with a layer of HfO₂, less this stack's. The blank's layer has as many cations as this one. What HSE06 adds to the blank is taken from a blank with eight. No cell was tested for whether bonds still join the silica to the hafnia.", "check_against_measurements": "At this dose the method failed its check. With La, Al and Y, mean shifts from the blank were 0.37 V off, where predicting no shift gives 0.29, though the three came out in the measured order. From the stack with no layer, which wasn't the check's zero, they were 0.20 V off. The measured values were interpolated or scaled from other doses, and the other elements and quantities are unchecked at this one. No measured shift was compared for Rb.", "limits": "There is no silicon channel, gate metal or fixed charge, and the layer was put at the interface by hand. The potentials have no explicit long-range electrostatics. PET-MAD's energies favour large dipoles more than r²SCAN's do, so it probably exaggerates differences between layers. The slab's free faces can set its gap. The melt's height is fixed by an assumed volume for each oxide, which the added thickness mostly repeats.", "note": "This is one small glass. Its step scatters from glass to glass by 0.6 to 1.2 V, depending on the layer, so only the mean of many is a prediction. A state's shares are as the DFT code divides it among the atoms, and another division would give other shares.", "zero_of_the_shifts": "The blank only adds HfO₂ to HfO₂, which should shift nothing, yet its vacuum step lies 0.41 ± 0.05 V from that of the stack with no layer, for an unknown cause. So the zero of these shifts is unsure by about that much, and those from the blank were mostly more negative than the measured ones.", "threshold_shift_of_all_cells_V": {"mean": -2.973, "standard_error": 0.124, "cells": 98, "mean_from_the_stack_with_no_layer": -2.576}, "r2SCAN": {"vacuum_step_hafnia_less_silica_eV": 2.353, "slab_gap_eV": 1.943, "highest_filled_state_shares": {"O": 0.96, "Si": 0.0, "Hf": 0.03, "Rb": 0.01}, "lowest_empty_state_shares": {"O": 0.72, "Si": 0.25, "Hf": 0.0, "Rb": 0.03}, "threshold_shift_V": -4.193, "largest_force_left_eV_per_angstrom": 0.44, "dopants": {"Rb": {"effective_coordination_number": 4.72, "oxygen_bond_angstrom": 2.828, "share_of_its_oxygens_on_Si": 0.42, "share_of_its_oxygens_on_Hf": 0.58}}, "Si_O_Si_bridges": 46, "oxygens_on_one_Si": 4, "O_O_bonds": 0}, "structure_from_the_learned_potentials": {"cell_angstrom": [10.5, 10.5, 31.0], "elements": "O O O O O Si Si O O O O O O O Si O O Si O O O Si Si Si Si O O Si O O O Si O Si O O O O O O O Si O O O Si O Si O O Si Si O O Si O Si O O Si Si O O O Si O Si O O Si O Si O O O O Hf Hf O Hf Hf O O O O O O O O Hf O O Hf Hf O Hf O Hf Hf O O O Hf O Hf Hf O Hf O Hf O O O O Hf O Hf Hf O Hf O Hf O Hf O O O O O O O O O O O O O O O Hf Hf Hf O O Rb Rb Rb Rb O Rb Rb Rb Rb Rb O O Rb O Rb O O Rb", "tags": "000100001100000111100001011101001111100100100110101111101101001110011110211212212211111222212122211111211222112122121222111211122212112221212112111111111111111111", "positions_angstrom": [[8.595, 2.858, 5.309], [7.49, 2.323, 7.619], [4.572, 2.184, 7.903], [5.537, 7.377, 12.554], [8.938, 7.068, 8.56], [7.246, 3.088, 6.21], [4.482, 1.883, 6.314], [7.182, 4.684, 6.492], [7.425, 3.894, 11.843], [6.447, 0.851, 9.934], [0.291, 10.341, 7.973], [3.583, 8.041, 5.857], [9.866, 8.601, 6.267], [5.073, 6.066, 6.421], [10.054, 2.414, 5.911], [10.093, 4.845, 11.714], [2.159, 5.474, 12.153], [5.102, 1.655, 9.379], [3.861, 0.665, 9.812], [5.875, 2.416, 5.63], [7.478, 7.368, 6.459], [3.532, 6.531, 6.461], [8.811, 2.454, 8.541], [5.741, 8.388, 11.386], [6.568, 6.095, 6.996], [8.837, 3.679, 9.609], [1.966, 9.439, 10.484], [1.784, 2.279, 13.456], [2.935, 6.519, 7.982], [3.252, 4.59, 10.03], [10.207, 0.818, 5.573], [3.209, 9.513, 6.444], [2.501, 2.837, 11.947], [0.584, 9.011, 11.242], [0.163, 9.918, 12.491], [2.336, 0.854, 13.854], [9.124, 1.17, 9.452], [2.65, 5.409, 5.647], [6.499, 6.269, 8.617], [5.38, 3.072, 10.14], [4.184, 0.282, 6.069], [2.167, 3.931, 6.188], [1.033, 5.815, 9.723], [8.343, 9.506, 8.086], [10.048, 2.59, 7.521], [7.63, 6.952, 9.56], [4.701, 4.287, 12.266], [9.527, 10.202, 8.983], [8.13, 6.019, 10.741], [0.786, 3.398, 5.485], [3.159, 4.267, 11.643], [9.702, 0.696, 13.019], [9.892, 9.221, 10.176], [4.451, 8.642, 10.365], [0.806, 5.906, 11.34], [2.064, 4.099, 7.823], [3.378, 9.59, 9.655], [9.14, 0.326, 14.445], [1.741, 9.798, 5.849], [8.65, 4.541, 10.973], [8.673, 8.107, 7.291], [3.147, 9.31, 8.047], [0.541, 7.455, 11.75], [6.18, 9.84, 12.087], [6.855, 0.692, 11.545], [3.262, 2.797, 5.784], [2.335, 5.307, 8.893], [6.99, 8.213, 10.306], [6.019, 1.881, 12.366], [5.891, 3.346, 11.657], [8.414, 0.827, 11.937], [0.245, 10.005, 6.383], [3.895, 2.719, 25.624], [5.39, 2.926, 22.084], [8.924, 4.151, 20.659], [1.453, 2.719, 25.685], [5.905, 0.96, 21.151], [2.603, 4.468, 25.259], [9.103, 7.968, 23.671], [5.672, 1.729, 18.156], [0.014, 6.217, 24.16], [9.144, 9.723, 25.621], [5.058, 6.154, 21.964], [10.003, 3.074, 16.893], [3.993, 5.309, 19.325], [10.326, 9.718, 21.924], [5.082, 0.072, 17.12], [9.143, 2.722, 25.623], [6.702, 2.72, 25.678], [2.602, 0.968, 25.258], [6.383, 0.97, 23.86], [4.622, 2.0, 19.857], [7.849, 4.47, 25.252], [0.426, 4.444, 21.119], [1.453, 9.716, 25.684], [0.016, 2.72, 24.155], [9.105, 0.976, 23.667], [9.144, 3.442, 18.537], [9.416, 1.076, 21.397], [6.384, 0.143, 19.396], [7.544, 2.254, 18.012], [7.686, 9.125, 21.28], [2.602, 7.967, 25.261], [2.37, 3.966, 21.187], [9.215, 7.898, 21.471], [5.264, 6.22, 24.151], [6.378, 4.47, 23.861], [7.849, 7.969, 25.253], [7.637, 1.892, 21.458], [8.663, 7.135, 17.989], [3.855, 0.97, 23.673], [5.25, 3.641, 17.32], [6.702, 6.221, 25.676], [3.896, 9.722, 25.63], [5.722, 5.376, 18.304], [3.854, 7.974, 23.674], [6.042, 7.903, 21.134], [7.852, 0.97, 25.25], [1.131, 0.969, 23.869], [0.018, 9.718, 24.154], [7.691, 6.452, 21.756], [7.368, 4.46, 21.715], [0.06, 2.592, 22.069], [5.265, 2.72, 24.152], [7.946, 5.213, 17.855], [6.738, 7.227, 19.302], [9.754, 7.715, 19.558], [1.129, 4.471, 23.873], [1.455, 6.218, 25.691], [3.898, 6.22, 25.627], [9.897, 1.668, 19.605], [6.703, 9.721, 25.678], [7.516, 8.605, 17.226], [0.409, 4.569, 19.165], [9.1, 4.476, 23.668], [3.851, 4.474, 23.671], [9.144, 6.219, 25.632], [4.607, 8.466, 19.784], [1.131, 7.964, 23.872], [5.693, 8.788, 18.112], [5.264, 9.721, 24.155], [4.272, 4.416, 21.102], [5.231, 9.753, 22.027], [6.38, 7.971, 23.862], [7.798, 2.726, 15.297], [2.467, 7.94, 21.443], [1.017, 9.364, 15.151], [1.408, 1.996, 9.688], [9.999, 7.29, 16.582], [9.276, 0.148, 17.483], [1.875, 6.779, 18.294], [2.214, 3.049, 17.582], [4.742, 0.166, 14.42], [10.433, 4.986, 15.08], [0.114, 6.27, 21.984], [0.149, 2.033, 12.911], [4.312, 5.752, 14.672], [6.254, 4.443, 20.114], [7.809, 8.276, 14.472], [2.021, 3.501, 14.436], [5.074, 7.027, 17.177], [2.383, 1.103, 21.316]]}, "structure_after_r2SCAN": {"cell_angstrom": [10.5, 10.5, 31.0], "elements": "O O O O O Si Si O O O O O O O Si O O Si O O O Si Si Si Si O O Si O O O Si O Si O O O O O O O Si O O O Si O Si O O Si Si O O Si O Si O O Si Si O O O Si O Si O O Si O Si O O O O Hf Hf O Hf Hf O O O O O O O O Hf O O Hf Hf O Hf O Hf Hf O O O Hf O Hf Hf O Hf O Hf O O O O Hf O Hf Hf O Hf O Hf O Hf O O O O O O O O O O O O O O O Hf Hf Hf O O Rb Rb Rb Rb O Rb Rb Rb Rb Rb O O Rb O Rb O O Rb", "tags": "000100001100000111100001011101001111100100100110101111101101001110011110211212212211111222212122211111211222112122121222111211122212112221212112111111111111111111", "positions_angstrom": [[8.595, 2.858, 5.309], [7.49, 2.323, 7.619], [4.572, 2.184, 7.903], [5.417, 7.284, 12.451], [8.938, 7.068, 8.56], [7.246, 3.088, 6.21], [4.482, 1.883, 6.314], [7.182, 4.684, 6.492], [7.444, 3.836, 11.829], [6.406, 0.808, 9.912], [0.291, 10.341, 7.973], [3.583, 8.041, 5.857], [9.866, 8.601, 6.267], [5.073, 6.066, 6.421], [10.054, 2.414, 5.911], [10.106, 4.835, 11.694], [2.222, 5.585, 12.077], [5.083, 1.65, 9.386], [3.822, 0.674, 9.804], [5.875, 2.416, 5.63], [7.478, 7.368, 6.459], [3.532, 6.531, 6.461], [8.811, 2.454, 8.541], [5.686, 8.336, 11.345], [6.568, 6.095, 6.996], [8.837, 3.686, 9.587], [1.957, 9.42, 10.473], [1.547, 2.47, 13.332], [2.935, 6.519, 7.982], [3.325, 4.657, 9.992], [10.207, 0.818, 5.573], [3.209, 9.513, 6.444], [2.483, 2.983, 11.921], [0.568, 8.989, 11.232], [0.144, 9.903, 12.449], [2.202, 1.156, 13.886], [9.107, 1.165, 9.444], [2.65, 5.409, 5.647], [6.499, 6.269, 8.617], [5.401, 3.069, 10.117], [4.184, 0.282, 6.069], [2.167, 3.931, 6.188], [1.007, 5.752, 9.697], [8.343, 9.506, 8.086], [10.048, 2.59, 7.521], [7.631, 6.938, 9.574], [4.734, 4.302, 12.245], [9.527, 10.202, 8.983], [8.113, 5.98, 10.734], [0.786, 3.398, 5.485], [3.208, 4.362, 11.61], [9.688, 0.686, 12.945], [9.898, 9.2, 10.138], [4.455, 8.621, 10.264], [0.81, 5.896, 11.325], [2.064, 4.099, 7.823], [3.359, 9.593, 9.652], [9.205, 0.471, 14.422], [1.741, 9.798, 5.849], [8.664, 4.514, 10.984], [8.673, 8.107, 7.291], [3.147, 9.31, 8.047], [0.497, 7.433, 11.684], [6.035, 9.803, 12.06], [6.774, 0.627, 11.538], [3.262, 2.797, 5.784], [2.335, 5.307, 8.893], [6.996, 8.204, 10.31], [5.967, 1.848, 12.322], [5.894, 3.327, 11.647], [8.333, 0.678, 11.905], [0.245, 10.005, 6.383], [2.504, 3.082, 25.501], [3.795, 3.118, 21.931], [7.635, 4.501, 20.471], [0.063, 3.081, 25.562], [4.575, 1.286, 20.998], [1.212, 4.83, 25.136], [7.712, 8.33, 23.547], [4.558, 1.89, 17.96], [-1.376, 6.58, 24.037], [7.753, 10.085, 25.498], [3.663, 6.611, 21.874], [9.039, 3.313, 16.852], [2.696, 5.608, 19.295], [8.977, 10.103, 21.806], [3.945, 0.23, 16.931], [7.752, 3.085, 25.5], [5.311, 3.082, 25.555], [1.211, 1.33, 25.135], [4.992, 1.333, 23.737], [3.344, 2.102, 19.555], [6.458, 4.832, 25.129], [-0.887, 4.836, 20.994], [0.062, 10.079, 25.56], [-1.375, 3.082, 24.032], [7.715, 1.338, 23.544], [7.945, 3.686, 18.37], [8.03, 1.459, 21.336], [5.314, 0.511, 19.257], [6.44, 2.457, 17.638], [6.342, 9.525, 21.191], [1.211, 8.329, 25.138], [1.035, 4.289, 21.005], [7.887, 8.299, 21.367], [3.874, 6.583, 24.027], [4.988, 4.833, 23.738], [6.459, 8.331, 25.13], [6.258, 2.325, 21.377], [7.462, 7.262, 17.949], [2.464, 1.333, 23.55], [4.051, 3.894, 17.346], [5.312, 6.583, 25.553], [2.505, 10.085, 25.507], [4.466, 5.595, 18.351], [2.463, 8.336, 23.55], [4.716, 8.274, 21.051], [6.461, 1.333, 25.127], [-0.26, 1.331, 23.746], [-1.373, 10.08, 24.031], [6.378, 6.836, 21.656], [6.204, 4.843, 21.658], [-1.32, 2.982, 21.955], [3.874, 3.082, 24.028], [6.656, 5.382, 17.83], [5.505, 7.513, 19.229], [8.454, 8.127, 19.459], [-0.262, 4.833, 23.75], [0.064, 6.58, 25.568], [2.507, 6.583, 25.504], [8.603, 2.026, 19.543], [5.312, 10.083, 25.555], [6.356, 8.702, 17.035], [-0.899, 5.035, 19.045], [7.709, 4.838, 23.545], [2.46, 4.836, 23.548], [7.753, 6.582, 25.509], [3.366, 8.8, 19.596], [-0.26, 8.326, 23.749], [4.522, 8.918, 17.954], [3.873, 10.083, 24.032], [2.931, 4.811, 21.156], [3.856, 10.103, 21.868], [4.99, 8.333, 23.738], [7.309, 2.418, 15.159], [1.135, 8.41, 21.313], [1.009, 10.923, 16.091], [1.35, 2.001, 9.822], [8.833, 7.256, 16.603], [8.06, 0.177, 17.784], [0.695, 7.196, 18.189], [1.187, 3.56, 18.135], [4.171, -0.446, 14.328], [9.784, 5.146, 15.171], [-1.236, 6.639, 21.854], [0.073, 2.018, 12.528], [3.829, 5.437, 14.897], [4.905, 4.771, 20.204], [7.622, 8.541, 14.549], [1.403, 3.762, 14.215], [3.842, 7.223, 17.092], [1.093, 1.494, 21.256]]}, "run_times": ["melt and quench of 2 cells with the learned potential PET-MAD, 64 runs (162 atoms): 3,650 to 7,437 s each on 4 vCPUs (AMD EPYC).", "r²SCAN relaxation, 106 runs (162 atoms): 187 to 972 s each on 16 vCPUs (AMD EPYC, Intel Xeon).", "HSE06 single point, 4 runs (162 atoms): 448 to 1,031 s each on 16 vCPUs (AMD EPYC, Intel Xeon).", "r²SCAN relaxation (162 atoms): 435 s on 16 vCPUs (AMD EPYC)."]}